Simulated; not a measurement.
{"formula": "La4CoCu", "space_group": "P2_1/m", "property": "orbital make-up of the electronic states", "method": {"name": "r²SCAN, with Löwdin's projections of the states", "program": "our DFT code", "known_error": "In our tests on 61 crystals, our DFT code and VASP agreed within 0.05 eV on a centre and 1 point on a share nine times in ten, but another choice of orbitals often changes a share by 10 to 60% of itself, and typically moves a centre by 0.1 eV, or by 0.3 for an early metal's d and 0.7 for a metal's p."}, "notes": ["Our DFT code projects the states on free atoms' orbitals, made orthogonal by Löwdin's method, and our own script averages over energy, so counts and shares are approximate.", "A shell's centre is the mean energy of the middle 80% of its filled states, over all its element's atoms, and its marks are the means around their 10% and 90% points. Its count includes its share of the bonds, so a formally empty shell has one too.", "Energies are from the Fermi level, and states are counted down to −12 eV, or −17 for La 5d. A shell may have gaps between its marks, so its centre is a mean and needn't be a level. Weight in a distant band can pull a mark far out, and the centre too.", "Densities of states are of both spins, and are converged to about 5%, except beside narrow peaks and in dips. Those at the Fermi level are averaged over about 0.1 eV, so beside a steep edge they take in its tail.", "The rest of the states lies in shells that aren't named, such as most elements' outer s, or in no orbital, as between the atoms. Most metals' empty p shells aren't projected on, so their neighbours' counts and shares take in part of that weight.", "The d shell of La is wide enough to take in part of the neighbours' states, so its weight in the filled states and at the Fermi level can be too high.", "The f shell of La is empty in the free atom, so its count is mixed in from other states, and its weight in the filled states and at the Fermi level depends much on the projection.", "The remaining notes are on the crystal's structure and ground state.", "r²SCAN puts the magnetic metals Cr, Fe and Co too low in energy beside many of their compounds, so one that has been made can seem unstable, most of all where that element is among its competing phases."], "values": {"filled_shells": {"La 5d": {"electrons_per_atom": 2.3, "centre_eV": -1.36, "lower_mark_eV": -3.1, "upper_mark_eV": -0.2}, "La 4f": {"electrons_per_atom": 0.2, "centre_eV": -1.22, "lower_mark_eV": -2.7, "upper_mark_eV": -0.2}, "Co 3d": {"electrons_per_atom": 7.9, "centre_eV": -1.64, "lower_mark_eV": -2.0, "upper_mark_eV": -0.9}, "Cu 3d": {"electrons_per_atom": 9.7, "centre_eV": -3.25, "lower_mark_eV": -3.4, "upper_mark_eV": -3.0}}, "states_at_the_fermi_level_per_eV_per_atom": 1.01, "mean_states_per_eV_per_atom_in_ranges_from_the_fermi_level": {"−1.5 to 0 eV": 1.05, "−0.3 to 0 eV": 1.06, "0 to 0.3 eV": 0.92, "0 to 1.5 eV": 1.28}, "shares_at_the_fermi_level_percent": {"La 5d": 69, "Co 3d": 9, "La 4f": 7, "Cu 3d": 1, "the rest": 14}, "states_at_the_fermi_level_per_eV_per_atom_of_its_element": {"La 5d": 1.05, "La 4f": 0.1, "Co 3d": 0.55, "Cu 3d": 0.071}}, "structure": {"cell": {"a": 6.488, "b": 7.205, "c": 7.819, "beta": 109.78}, "sites": [["La", "2e", 0.0572, 0.25, 0.4045], ["La", "2e", 0.0445, 0.25, 0.8631], ["La", "4f", 0.4812, 0.0111, 0.2614], ["Co", "2e", 0.7482, 0.25, 0.5709], ["Cu", "2e", 0.7054, 0.25, 0.0549]], "relaxed_in": "r²SCAN", "starting_structure": "a calculated one from the Alexandria database"}, "ground_state": {"method": "r²SCAN", "program": "our DFT code", "energy_above_hull_meV_per_atom": 63, "magnetic_order": "none"}, "notes_on_the_results": {"notes": ["Within 1.5 eV of the Fermi level the density of states, per eV and atom and averaged over about 0.1 eV, is highest (2.31) at the lower end of that range. Within 1.5 eV of the Fermi level it is lowest (0.60) at −1.25 eV."]}, "run_times": {"this_property": ["Our DFT code, r²SCAN single point with density of states (12 atoms, 150 k-points, 891-point k-mesh for the density of states): 71 s on 16 vCPUs (AMD EPYC)."]}}